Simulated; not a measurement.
{"formula": "PuSbTe", "space_group": "P4/nmm", "property": "altermagnetism and spin splitting", "method": {"name": "r²SCAN+rVV10", "program": "dft", "known_error": "Its classing of a given order agreed with a second analysis for all 137 antiferromagnets in our tests, so it is as sure as the calculated order and structure."}, "notes": ["These values belong to the calculated collinear order, which may well not be the real one, and another order would have others.", "The values leave out spin–orbit coupling.", "The remaining notes are on the crystal's structure and ground state.", "A partly filled 5f shell has several states in r²SCAN, and a calculation can end in one that is up to 0.1 eV per atom above the lowest, with another gap and another ranking of the magnetic orders. In our tests, r²SCAN's volumes for metals with moments on plutonium ran from 6% too small to 10% too large.", "The moments on plutonium are the spins alone, without the orbital moment, which opposes the spin and is usually as large or larger. The real moments on plutonium, and their order, may be quite different, and in many such metals they vanish. With five 5f electrons plutonium's real moment is about 1 μB at most, and with six it is zero, so a larger spin here doesn't mean a larger real moment.", "DFT can miss strong correlation in the 5f bands of plutonium, so the real states at the Fermi level may be quite different.", "r²SCAN+rVV10 can give a metal moments that are too large, or that the real one lacks, and can choose the wrong order."], "values": {"is_altermagnet": false, "largest_spin_moment_within_a_sphere_μB": 4.97}, "structure": {"origin_choice": 2, "cell": {"a": 4.324, "c": 9.202}, "sites": [["Pu", "2c", 0.25, 0.25, 0.2778], ["Sb", "2a", 0.75, 0.25, 0], ["Te", "2c", 0.25, 0.25, 0.6337]], "relaxed_in": "r²SCAN+rVV10", "starting_structure": "a calculated one from the Materials Project"}, "ground_state": {"method": "r²SCAN+rVV10", "program": "dft", "energy_above_hull_meV_per_atom": 0, "magnetic_order": "antiferromagnetic"}, "notes_on_the_results": {"notes": ["In the calculated order, spins are parallel out to 5.11 Å, and opposed in all of the Pu–Pu pairs at 5.96 Å and in none at 6.12 Å. The real crystal's pattern can be another.", "It isn't an altermagnet, since a translation takes one spin's atoms to the other's, which makes the two spins' bands the same at every k-point. None of the orders that were searched is one."]}}